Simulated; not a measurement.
{"formula": "Zr3Fe2Zn3", "space_group": "P-62m", "property": "relaxed structure and formation energy", "method": {"name": "r²SCAN", "program": "dft", "known_error": "On magnetic metals in our tests, it missed measured formation enthalpies by 0.08 eV per atom and volumes by 2% on average. Its competing phases and elements may have used any of our builds. Put on one zero, their energies agreed within 0.13 meV per atom in nine of ten, but about one magnetic run in fifty ended in another state."}, "notes": ["A learned potential took the relaxation's first steps, and DFT finished it. No distortion of lower symmetry was looked for, except any that an order of spins or orbitals brings, so the crystal may be unstable against one.", "The hull is built from a list of measured and predicted phases of these elements, in the same method. Most of those were relaxed by a learned potential and then loosely by DFT, which in a few left the potential's cell as it was.", "In our tests the cohesive energies of 22 transition metals missed by 0.4 eV per atom on average, and a compound carries its elements' errors in proportion.", "The states at the Fermi level are averaged over about 0.1 eV.", "The formation energy is relative to ω-Zr (lower in r²SCAN than its usual form), ferromagnetic bcc Fe and hcp Zn.", "Our list of phases has no other structure of this formula, so none was compared.", "r²SCAN puts the magnetic metals Cr, Fe and Co too low in energy beside many of their compounds, so one that has been made can seem unstable, most of all where that element is among its competing phases. In our tests, the formation energies of CoSb, Co₂P, Zr₂Co, HfCo₂, FeGe, FeSi and Cr₃Si lay about 0.1 to 0.2 eV per atom above measured ones, but those of Pt's alloys with Cr or Fe (CrPt₃, FePt, FePt₃ and Fe₃Pt) lay about as far below.", "r²SCAN can give a metal moments that are too large, or that the real one lacks, and can choose the wrong order."], "structure": {"cell": {"a": 6.651, "c": 3.57}, "sites": [["Zr", "3f", 0.4058, 0, 0], ["Fe", "2d", "1/3", "2/3", 0.5], ["Zn", "3g", 0.7659, 0, 0.5]], "relaxed_in": "r²SCAN", "before_relaxation": {"source": "a guess, made by putting other elements into a known structure and scaling its cell", "space_group": "P-62m", "cell": {"a": 6.839, "c": 3.325}, "sites": [["Zr", "3f", 0.4219, 0, 0], ["Fe", "2d", "1/3", "2/3", 0.5], ["Zn", "3g", 0.7718, 0, 0.5]]}}, "values": {"formation_energy_eV_per_atom": -0.138, "energy_above_hull_meV_per_atom": 157, "cohesive_energy_eV_per_atom": 3.99, "band_gap_eV": 0.0, "states_at_fermi_level_per_eV_per_atom": 0.68, "unenhanced_sommerfeld_coefficient_mJ_per_K2_per_mol_of_atoms": 1.59, "density_g_per_cm3": 7.06, "volume_Å3_per_atom": 17.1, "magnetic_order": "ferromagnetic", "kind_of_order_is_decided_in_this_method": true, "net_moment_μB_per_formula_unit": 3.17, "dimensions_of_bonding": 3, "is_polar": false, "nearest_neighbours_Å": {"Fe–Zn": 2.61, "Zr–Fe": 2.7}, "neighbours": {"Zr": "4 Fe at 2.70 Å, 6 Zn (4 at 2.95 and 2 at 2.99 Å) and 6 Zr (4 at 3.50 and 2 at 3.57 Å)", "Fe": "3 Zn at 2.61 Å and 6 Zr at 2.70 Å", "Zn": "2 Fe at 2.61 Å, 2 Zn at 2.70 Å and 6 Zr (4 at 2.95 and 2 at 2.99 Å)"}, "shortest_distances_of_other_pairs_Å": {"Fe–Fe": 3.57}, "lowest_mixture_of_other_formulas": [{"formula": "ZrFe2", "space_group": "Fd-3m", "share_of_atoms": 0.375, "formation_energy_eV_per_atom": -0.199, "structure_is_from": "the Materials Project"}, {"formula": "ZrZn2", "space_group": "Fd-3m", "share_of_atoms": 0.375, "formation_energy_eV_per_atom": -0.374, "structure_is_from": "the Materials Project"}, {"formula": "ZrZn", "space_group": "Pm-3m", "share_of_atoms": 0.25, "formation_energy_eV_per_atom": -0.322, "structure_is_from": "the Materials Project"}], "energy_above_that_mixture_meV_per_atom": 157}, "run_times": {"relaxation_and_ground_state": ["The learned potential PET-OMat, first guess at the structure, which DFT may not use (8 atoms): 7 s on 4 vCPUs (AMD EPYC).", "r²SCAN single point, 13 runs: from 14 s (8 atoms, 112 k-points, spin-polarised) to 50 s (16 atoms, 6×6×6 k-mesh, spin-polarised, light settings) on 4 vCPUs (AMD EPYC), summing to 6.3 min.", "r²SCAN single point, 10 runs (spin-polarised): from 13 s (16 atoms, 198 k-points, light settings) to 44 s (16 atoms, 300 k-points) on 16 vCPUs (AMD EPYC), summing to 4.0 min.", "r²SCAN relaxation, 5 runs (spin-polarised): from 10 s (8 atoms, 396 k-points, 2 steps) to 69 s (16 atoms, 162 k-points, 9 steps) on 16 vCPUs (AMD EPYC), summing to 3.7 min.", "r²SCAN single point, 3 runs (8 atoms, spin-polarised, light settings): from 44 s (396 k-points) to 62 s (432 k-points) on 4 vCPUs (AMD EPYC), summing to 2.7 min.", "r²SCAN single point with band energies (8 atoms, 896 k-points, bands at 148 k-points, spin-polarised): 23 s on 16 vCPUs (AMD EPYC).", "Together these used 2.8 vCPU-hours."]}}